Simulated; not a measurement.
{"formula": "TeO3", "space_group": "Pnma", "property": "spin–orbit splittings at the band edges", "method": {"name": "r²SCAN with spin–orbit coupling", "program": "dft", "known_error": "In our tests on 11 semiconductors with no atom heavier than tellurium, r²SCAN's split-off energies were typically 5% under the measured ones (in Carrier and Wei, arXiv:cond-mat/0403409), while its gaps are usually too narrow, and its spin splittings have had only one test against measurement (Sakano et al., arXiv:1205.3005)."}, "notes": ["The bands, and so the gap, were made self-consistent with spin–orbit coupling, with no atom moved.", "The crystal has an inversion, which with time reversal keeps every level twofold, so no band's spins are split.", "Coordinates of k are in the reciprocal axes of the conventional cell.", "The remaining notes are on the crystal's structure and ground state.", "The gap in r²SCAN is typically 20 to 30% too narrow, by our tests."], "structure": {"cell": {"a": 5.201, "b": 7.252, "c": 5.006}, "sites": [["Te", "4a", 0, 0, 0], ["O", "4c", 0.0255, 0.25, 0.1231], ["O", "8d", 0.1907, 0.0608, 0.6848]], "relaxed_in": "r²SCAN", "starting_structure": "a calculated one from the Materials Project"}, "values": {"r²SCAN_gap_without_the_coupling_eV": 1.9, "r²SCAN_gap_with_the_coupling_eV": 1.9, "valence_top_at": "near k = (0, 0.33, 0)", "conduction_bottom_at": "Γ", "valence_spin_splitting_meV": 0, "valence_spin_splitting_coefficient_α_eV_Å": 0, "conduction_spin_splitting_meV": 0, "conduction_spin_splitting_coefficient_α_eV_Å": 0}, "measured": ["Measured on TeO3 (R-3c): band gap 3.1 eV (reanalysis of a published diffuse reflectance spectrum).", "Measured on TeO3 (VF3-type rhombohedral (phase I, beta-TeO3), R-3c): band gap 3.25 eV (powder).", "Measured on TeO3 (R-3c): optical gap 3.1 eV (at an unstated temperature, by diffuse reflectance)."], "ground_state": {"method": "r²SCAN", "program": "dft", "energy_above_hull_meV_per_atom": 17, "magnetic_order": "none"}, "notes_on_the_results": {"notes": ["Without the coupling, neither edge is a threefold level that lies clear of the other bands, so no split-off energy is given.", "The remaining notes are on the crystal's structure and ground state.", "The crystal lies 17 meV per atom above another structure of this formula, a measured one (COD 7035629) in space group R-3c."]}, "run_times": {"this_property": ["r²SCAN+SOC single point with band energies (16 atoms, 72 k-points, with a search for the band edges over many further k-points): 12 s on 16 vCPUs (AMD EPYC)."]}}